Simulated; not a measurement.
{"formula": "Mg2TeS", "space_group": "R3m", "property": "spin–orbit splittings at the band edges", "method": {"name": "r²SCAN with spin–orbit coupling", "program": "dft", "known_error": "In our tests on 11 semiconductors with no atom heavier than tellurium, r²SCAN's split-off energies were typically 5% under the measured ones (in Carrier and Wei, arXiv:cond-mat/0403409), while its gaps are usually too narrow, and its spin splittings have had only one test against measurement (Sakano et al., arXiv:1205.3005)."}, "notes": ["The bands, and so the gap, were made self-consistent with spin–orbit coupling, with no atom moved.", "The remaining notes are on the crystal's structure and ground state.", "The gap in r²SCAN+rVV10 is typically 20 to 30% too narrow, by our tests.", "With spin–orbit coupling a gap in r²SCAN+rVV10 is usually too narrow, so it needn't be nearer the real one than the gap without."], "caution": "The crystal's structure or ground state is in some doubt; see the notes after the results.", "values": {"r²SCAN_gap_without_the_coupling_eV": 2.11, "r²SCAN_gap_with_the_coupling_eV": 1.84, "valence_top_at": "Γ", "conduction_bottom_at": "Γ", "valence_spin_splitting_meV": 0, "valence_spin_splitting_coefficient_α_eV_Å": "under 0.05", "conduction_spin_splitting_meV": 0, "conduction_spin_splitting_coefficient_α_eV_Å": "under 0.05"}, "structure": {"cell": {"a": 4.26, "c": 21.056}, "sites": [["Mg", "3a", 0, 0, 0], ["Mg", "3a", 0, 0, 0.4805], ["Te", "3a", 0, 0, 0.6124], ["S", "3a", 0, 0, 0.1159]], "relaxed_in": "r²SCAN+rVV10", "starting_structure": "a calculated one from the Materials Project"}, "ground_state": {"method": "r²SCAN+rVV10", "program": "dft", "energy_above_hull_meV_per_atom": 97, "magnetic_order": "none"}, "notes_on_the_results": {"notes": ["Without the coupling, neither edge is a threefold level that lies clear of the other bands, so no split-off energy is given.", "Spins at the valence edge: the band's two branches lie within 1 meV of each other. Near Γ they have no splitting that is linear in k, or one with a coefficient under 0.05 eV Å.", "Spins at the conduction edge: the band's two branches lie within 1 meV of each other. Near Γ they have no splitting that is linear in k, or one with a coefficient under 0.05 eV Å.", "The remaining notes are on the crystal's structure and ground state.", "Another structure of this formula, one from Alexandria in space group I-42d, lies 42 meV per atom below the crystal."]}, "run_times": {"this_property": ["r²SCAN single point, 2 runs (4 atoms): 5 s (108 k-points) and 6 s (392 k-points) on 4 vCPUs (AMD EPYC).", "r²SCAN single point with band energies, 2 runs (4 atoms, 108 k-points): 7 s (bands at 3 k-points) and 8 s (bands at 68 k-points) on 4 vCPUs (AMD EPYC).", "r²SCAN+SOC single point with band energies (4 atoms, 108 k-points, with a search for the band edges over many further k-points): 8 s on 16 vCPUs (AMD EPYC).", "Together these used 3.9 vCPU-minutes."]}}